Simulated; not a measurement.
{"formula": "NaBaSbSe3", "space_group": "P2_1/c", "property": "electric field gradients and quadrupole couplings", "method": {"name": "r²SCAN+rVV10", "program": "dft", "known_error": "In our tests on 74 crystals, 83 quadrupole couplings of various elements lay typically 10% from the measured ones, and within 25% four times in five, though small ones can be far off."}, "notes": ["The gradients are for atoms at rest. Vzz is the tensor's principal value of largest size. A coupling is the size of eQVzz/h, for the isotope's tabulated quadrupole moment Q (Stone, IAEA, INDC(NDS)-0833, 2021). A site's number counts its element's sites in the structure's order.", "Spin–orbit coupling is left out, which can move the gradients at and beside Sb. In our tests it moved some heavy elements' by next to nothing, and Bi's in Bi₂Se₃ by over half.", "The remaining notes are on the crystal's structure and ground state.", "The gap in r²SCAN+rVV10 is typically 20 to 30% too narrow, by our tests."], "structure": {"cell": {"a": 6.279, "b": 14.773, "c": 8.06, "beta": 104.99}, "sites": [["Na", "4e", 0.2441, 0.2135, 0.072], ["Ba", "4e", 0.3275, 0.5806, 0.7241], ["Sb", "4e", 0.1259, 0.597, 0.1631], ["Se", "4e", 0.1981, 0.0448, 0.8587], ["Se", "4e", 0.2429, 0.7192, 0.3942], ["Se", "4e", 0.2964, 0.1193, 0.3925]], "relaxed_in": "r²SCAN+rVV10", "starting_structure": "a measured one from the Crystallography Open Database"}, "values": {"sites": {"Na": {"Vzz_1e21_V_per_m2": -1.04, "asymmetry": 0.76, "isotope": "23Na", "quadrupole_coupling_size_MHz": 2.61, "highest_NQR_line_MHz": 1.42}, "Ba": {"Vzz_1e21_V_per_m2": -2.42, "asymmetry": 0.45, "isotope": "137Ba", "quadrupole_coupling_size_MHz": 13.8, "highest_NQR_line_MHz": 7.14}, "Sb": {"Vzz_1e21_V_per_m2": -22.3, "asymmetry": 0.21, "Vzz_axis": "at 52° to its shortest bond (to Se)", "isotope": "121Sb", "quadrupole_coupling_size_MHz": 292, "highest_NQR_line_MHz": 86.9}, "Se1": {"Vzz_1e21_V_per_m2": 33.3, "asymmetry": 0.1}, "Se2": {"Vzz_1e21_V_per_m2": 33.8, "asymmetry": 0.14}, "Se3": {"Vzz_1e21_V_per_m2": 33.5, "asymmetry": 0.14}}}, "ground_state": {"method": "r²SCAN+rVV10", "program": "dft", "energy_above_hull_meV_per_atom": 0, "magnetic_order": "none"}, "notes_on_the_results": {"notes": ["By Löwdin's projections, Sb's p orbital along the axis of Vzz holds 1.05 electrons, and the two across it 0.79 each on average. These counts move charge from anions to cations, so they compare only between sites with like neighbours, and to about 0.03 electron. In our tests such counts followed large changes of a gradient, but not always those of about 10%."]}, "run_times": {"this_property": ["r²SCAN+rVV10 single point with electric field gradients (24 atoms, 60 k-points): 26 s on 16 vCPUs (AMD EPYC).", "r²SCAN+rVV10 single point (24 atoms, 60 k-points): 42 s on 16 vCPUs (AMD EPYC).", "Together these used 18 vCPU-minutes."]}}